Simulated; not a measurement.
{"formula": "Au2Zn2Sb", "space_group": "I4/mmm", "property": "Bader charges", "method": {"name": "r²SCAN, with Bader's analysis of the density", "program": "our DFT code", "known_error": "In our tests on over 100 crystals, our DFT code's and VASP's mean charges of an element differed by 0.01 e in the median, and by about 0.3 e at most, in perchlorates, where our DFT code's match a calculation with all the electrons."}, "notes": ["A Bader charge is not an oxidation state: in a salt it's usually smaller, and in an alloy it also counts how the atoms share the space.", "Our own script averages the atoms' charges, and gives any maximum of the density on a bond between two like atoms of a non-metal or metalloid to those atoms.", "Electrons between the atoms, as in an electride, count as an atom's unless the density has a maximum there.", "The values leave out spin–orbit coupling."], "structure": {"cell": {"a": 3.822, "c": 12.862}, "sites": [["Au", "4e", 0, 0, 0.3895], ["Zn", "4d", 0, 0.5, 0.25], ["Sb", "2a", 0, 0, 0]], "relaxed_in": "r²SCAN", "starting_structure": "a calculated one from the Alexandria database"}, "values": {"mean_charges_e": {"Au": -0.69, "Zn": 0.5, "Sb": 0.39}, "mean_basin_volumes_Å3": {"Au": 22.1, "Zn": 13.2, "Sb": 23.4}}, "ground_state": {"method": "r²SCAN", "program": "our DFT code", "energy_above_hull_meV_per_atom": 104, "magnetic_order": "none"}, "run_times": {"this_property": ["Our DFT code, r²SCAN single point with Bader charges (5 atoms, 972 k-points): 7 s on 4 vCPUs (AMD EPYC)."]}}